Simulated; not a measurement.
{"formula": "CuInO2", "space_group": "R-3m", "property": "relaxed structure and ground state", "method": {"name": "SCAN", "program": "VASP 6.6.1", "in_general": "The crystal is relaxed with density functional theory in VASP, a plane-wave PAW code, using SCAN, a meta-GGA functional, with spin. DFT starts from a learned potential's guess (PET-MAD or PET-OMat) where that lies near the starting structure, and from the starting structure too where the guess goes far. A few collinear magnetic orders are tried wherever a moment survives, and the relaxation keeps the starting symmetry unless such an order lowers it. All this is at 0 K, for perfectly ordered crystals, without zero-point energy, spin–orbit coupling, a Hubbard U or long-range dispersion forces. VASP gives the energies, forces and stresses, and our own optimiser moves the atoms and the cell, with the stress corrected for the finite cutoff."}, "structure": {"cell": {"a": 3.303, "c": 17.259}, "sites": [["Cu", "3a", 0, 0, 0], ["In", "3b", 0, 0, 0.5], ["O", "6c", 0, 0, 0.1056]], "relaxed_in": "SCAN", "starting_structure": "a measured one from the Crystallography Open Database", "before_relaxation": {"space_group": "R-3m", "cell": {"a": 3.292, "c": 17.388}, "sites": [["Cu", "3a", 0, 0, 0], ["In", "3b", 0, 0, 0.5], ["O", "6c", 0, 0, 0.1061]]}}, "values": {"volume_Å3_per_atom": 13.59, "density_g_per_cm3": 6.42, "formation_energy_eV_per_atom": -1.32, "band_gap_eV": 0.68, "least_direct_gap_eV": 1.21, "magnetic_order": "none"}, "measured": ["Measured at an unlisted temperature: a = 3.292 Å and c = 17.388 Å (Shimode et al., Journal of Solid State Chemistry 151, 16, 2000; COD 1521924). The relaxed volume is 0.1% smaller. In the measured cell, the relaxed fractional coordinates put every atom within 0.01 Å of its measured place."], "notes_on_the_results": {"notes": ["Relaxed CuInO₂: space group R-3m, 4 atoms in the primitive cell, 13.59 Å³ per atom, 6.42 g/cm³", "Neighbours: Cu has 2 O at 1.82 Å (180° apart). In has 6 O at 2.18 Å [InO₆ octahedron, angles 81 to 99°]. O has 1 Cu at 1.82 Å and 3 In at 2.18 Å. The shortest Cu–Cu distance is 3.30 Å, In–In 3.30 Å and Cu–In 3.45 Å.", "Formation energy: −1.320 eV per atom, from fcc Cu (space group Fm-3m), tetragonal In (space group I4/mmm) and O₂ molecules.", "Magnetism: no moments. No lower state came from starting with parallel or opposed spins.", "Band gap (SCAN): 0.68 eV, indirect, from a point near k = (0.29, 0.36, 1) to Γ. The least direct gap is 1.21 eV, at Γ. Here k is in the reciprocal axes of the conventional cell."]}, "run_times": {"this_calculation": ["VASP, SCAN single point, 5 runs: from 45 s (4 atoms, 200 k-points, light settings) to 4.7 min (8 atoms, 100 k-points, spin-polarised, light settings) on 4 vCPUs, summing to 9.2 min.", "The learned potential PET-OMat, finite-difference Hessian to precondition DFT's relaxation (4 atoms): 10 s on 4 vCPUs (AMD EPYC).", "VASP, SCAN relaxation (4 atoms, 196 k-points, 3 steps): 2.6 min on 4 vCPUs (Intel Xeon).", "VASP, SCAN single point with band energies (4 atoms, 392 k-points, bands at 241 k-points): 5.0 min on 4 vCPUs (Intel Xeon).", "Together these used 68 vCPU-minutes."]}}